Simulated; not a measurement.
{"formula": "Ba2LuIrO6", "space_group": "Fm-3m", "property": "electric field gradients and quadrupole couplings", "method": {"name": "r²SCAN", "program": "dft", "known_error": "In our tests on 74 crystals, none a known magnet or with a U, 83 quadrupole couplings lay typically 10% from the measured ones, but small ones can be far off, and in four salts with nearly degenerate d orbitals Fe's Mössbauer splittings were mostly 1.6 to 3 times too large."}, "notes": ["The gradients are for atoms at rest. Vzz is the tensor's principal value of largest size. A coupling is the size of eQVzz/h, for the isotope's tabulated quadrupole moment Q (Stone, IAEA, INDC(NDS)-0833, 2021).", "Spin–orbit coupling is left out, which can move the gradients at and beside Lu and Ir. In our tests it moved some heavy elements' by next to nothing, and Bi's in Bi₂Se₃ by over half.", "The gradients are those of the magnetic state, whose order, uneven filling of the orbitals or slight distortion can give a site a gradient or an asymmetry that the structure's symmetry forbids. Where it makes a site's atoms differ, the largest is given. An NQR line leaves out the hyperfine field of that order, which would split it.", "The remaining notes are on the crystal's structure and ground state.", "Without a U, r²SCAN can turn an insulating oxide or halide with moments into a metal.", "The magnetic orders were compared without spin–orbit coupling, which is strong on Ir, and can change which is lowest.", "r²SCAN can give a metal moments that are too large, or that the real one lacks, and can choose the wrong order."], "caution": "The crystal's structure or ground state is in some doubt; see the notes after the results.", "values": {"sites": {"Ba": {"Vzz_1e21_V_per_m2": 0.0}, "Lu": {"Vzz_1e21_V_per_m2": 0.0}, "Ir": {"Vzz_1e21_V_per_m2": 0.0}, "O": {"Vzz_1e21_V_per_m2": 7.32, "asymmetry": 0.0, "Vzz_axis": "along ⟨100⟩ (along its bonds to Ir and Lu)", "isotope": "17O", "quadrupole_coupling_size_MHz": 4.53, "highest_NQR_line_MHz": 1.36}}}, "structure": {"cell": {"a": 8.285}, "sites": [["Ba", "8c", 0.25, 0.25, 0.25], ["Lu", "4a", 0, 0, 0], ["Ir", "4b", 0.5, 0.5, 0.5], ["O", "24e", 0.2623, 0, 0]], "relaxed_in": "r²SCAN", "starting_structure": "a calculated one from the Open Quantum Materials Database"}, "ground_state": {"method": "r²SCAN", "program": "dft", "energy_above_hull_meV_per_atom": 0, "magnetic_order": "ferromagnetic"}, "notes_on_the_results": {"notes": ["Among the atoms of O, Vzz lies along 3 different directions.", "By Löwdin's projections, O's p orbital along the axis of Vzz holds 1.54 electrons, and the two across it 1.70 each on average. These counts move charge from anions to cations, so they compare only between sites with like neighbours, and to about 0.03 electron. In our tests an imbalance of under 0.2 electron followed the gradient poorly.", "The remaining notes are on the crystal's structure and ground state.", "The Ir ions lie on a symmetry axis and, by a rough count from the net moment, may have their d level partly filled. Uniform strains that split it led to no clearly lower state, but no run started from a Jahn–Teller distortion that alternates from ion to ion. So r²SCAN could have missed a gap that needs such a distortion, or an order of the orbitals or charges.", "By the formula's charges, its Ir has four 5d electrons, and in an octahedron spin–orbit coupling usually leaves such an ion with no moment (J = 0). So the real crystal may well have no moments on Ir, and no order of them. In our tests K₂OsBr₆ and Ba₂YIrO₆ kept their moments even with the coupling, though both are really non-magnetic (Warzanowski et al., doi:10.1103/PhysRevB.108.125120, 2023; and Hammerath et al., arXiv:1707.06027, 2017)."]}, "run_times": {"this_property": ["r²SCAN single point with electric field gradients, 2 runs (10 atoms, spin-polarised): 14 s (11×11×11 k-mesh) and 25 s (14×14×14 k-mesh) on 16 vCPUs (AMD EPYC).", "r²SCAN single point (10 atoms, 1,024 k-points, spin-polarised): 49 s on 4 vCPUs (AMD EPYC).", "Together these used 14 vCPU-minutes."]}}